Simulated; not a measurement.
{"formula": "ZrTiCu2", "space_group": "Fm-3m", "property": "magnetic ground state among collinear orders", "method": {"name": "r²SCAN", "program": "dft", "known_error": "On metals with no moment on V to Ni or in an f shell in our tests, it told rightly whether a magnet has a net moment or is an antiferromagnet in 4 of 7, gave moments to 7 of 18 that have no magnetic order, and made weak magnets' moments several times too large. Its competing phases and elements may have used any of our builds. Put on one zero, their energies agreed within 0.13 meV per atom in nine of ten, but about one magnetic run in fifty ended in another state."}, "notes": ["The moments are spins alone, and a site's is that within a sphere whose radius is about 0.4 of its atom's shortest bond.", "r²SCAN can give a metal moments that are too large, or that the real one lacks, and can choose the wrong order."], "caution": "Some of these results are doubtful; see the notes after them.", "values": {"magnetic_order": "ferromagnetic", "kind_of_order_is_decided_in_this_method": true, "net_moment_μB_per_formula_unit": 1.83, "magnetisation_T": 0.33, "site_moments_μB": {"Zr": 0.26, "Ti": 0.92, "Cu": 0.09}, "spin_polarisation_at_fermi_level_percent": -17, "list_of_orders": [{"order": "parallel spins", "energy_meV_per_magnetic_atom": 0}, {"order": "spins opposed in 1/4 of the Ti–Ti pairs at 4.49 Å and half at 6.34 Å", "energy_meV_per_magnetic_atom": 30}, {"order": "spins opposed in 2/3 of the Ti–Ti pairs at 4.49 Å and none at 6.34 Å", "energy_meV_per_magnetic_atom": 51}, {"order": "spins opposed in half of the Ti–Ti pairs at 4.49 Å and all at 6.34 Å", "energy_meV_per_magnetic_atom": 57}]}, "structure": {"cell": {"a": 6.344}, "sites": [["Zr", "4a", 0, 0, 0], ["Ti", "4b", 0.5, 0.5, 0.5], ["Cu", "8c", 0.25, 0.25, 0.25]], "relaxed_in": "r²SCAN", "starting_structure": "a calculated one from the Alexandria database"}, "ground_state": {"method": "r²SCAN", "program": "dft", "energy_above_hull_meV_per_atom": 57}, "notes_on_the_results": {"notes": ["By their coarse meshes of k-points, the list's energies can be several meV off.", "The polarisation is averaged over about 0.1 eV, and is negative since it favours the minority spin.", "This is the lowest state found from six collinear starts. The list's distances and energies, per Ti, are from rougher runs with fewer k-points, on the structure relaxed from parallel spins. With the two compared states relaxed and with the full k-points, the best other state of short period (spins opposed in 2/3 of the pairs at 4.49 Å and none at 6.34 Å) lies 48 meV per Ti higher. An order that turns over less often, as with two layers up and two down, or unevenly, as with one spin in four, lies closer to parallel spins, at +30 meV per Ti in the rougher runs, but isn't counted as the best other state. The list leaves out further states, from +66 up."]}}